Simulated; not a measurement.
{"material": "amorphous SiO₂/largely crystalline HfO₂ with an oxide layer of 50% Ce and 50% Sn", "family": "dipole layers between amorphous silica and largely crystalline hafnia", "design": {"dopant": "Sn", "codopant": "Ce", "share": 50}, "added_cations_1e14_per_cm2": {"Ce": 3.63, "Sn": 3.63}, "method": "Learned potentials made this structure. NEP89 quenched the two films, and PET-MAD relaxed them, and then, with every mass set to 25 u, melted the middle of the stack at 5000 K, held it at 3200 K for 4.5 ps, cooled it to 1400 K in 9 ps and then to 100 K, and relaxed it. r²SCAN at 500 eV (PAW, Γ point, dipole correction) then relaxed it for up to 12 steps, towards 0.12 eV/Å. Atoms tagged 0 stayed where the potentials put them, and those tagged 2 moved as one body. The undoped stacks' and crystalline oxides' values were calculated beforehand in the DFT code, with the same PAW files. A threshold shift is the vacuum step of a blank, which is the same stack with a layer of HfO₂, less this stack's.", "check_against_measurements": "This method missed its check: for six elements, differences between mean shifts were 0.32 V off, where 0.25 was allowed and predicting no change gives 0.44. That supports a large change's direction, and not its size. The other quantities are unchecked. No measured shift was compared for Ce. No measured shift was compared for Sn.", "limits": "There is no silicon channel, gate metal or fixed charge, and the layer was put at the interface by hand. The potentials have no explicit long-range electrostatics. PET-MAD's energies favour large dipoles more than r²SCAN's do, so it probably exaggerates differences between layers. The slab's free faces can set its gap. The melt's height is fixed by an assumed volume for each oxide, which the added thickness mostly repeats.", "note": "This is one small glass. Its step scatters from glass to glass by 0.6 to 1.2 V, depending on the layer, so only the mean of many is a prediction. A state's shares are as the DFT code divides it among the atoms, and another division would give other shares.", "zero_of_the_shifts": "The blank only adds HfO₂ to HfO₂, which should shift nothing, yet its vacuum step lies 0.26 ± 0.05 V from that of the stack with no layer, for an unknown cause. So the zero of these shifts is unsure by about that much, and those from the blank were mostly more negative than the measured ones.", "threshold_shift_of_all_cells_V": {"mean": -0.331, "standard_error": 0.055, "cells": 119, "mean_from_the_stack_with_no_layer": -0.073}, "r2SCAN": {"vacuum_step_hafnia_less_silica_eV": -1.028, "slab_gap_eV": 1.48, "highest_filled_state_shares": {"O": 0.95, "Si": 0.0, "Hf": 0.04, "Sn": 0.0, "Ce": 0.0}, "lowest_empty_state_shares": {"O": 0.04, "Si": 0.0, "Hf": 0.0, "Sn": 0.0, "Ce": 0.96}, "threshold_shift_V": 0.062, "largest_force_left_eV_per_angstrom": 0.114, "dopants": {"Ce": {"effective_coordination_number": 5.27, "oxygen_bond_angstrom": 2.242, "share_of_its_oxygens_on_Si": 0.52, "share_of_its_oxygens_on_Hf": 0.52}, "Sn": {"effective_coordination_number": 4.75, "oxygen_bond_angstrom": 2.014, "share_of_its_oxygens_on_Si": 0.47, "share_of_its_oxygens_on_Hf": 0.59}}, "Si_O_Si_bridges": 39, "oxygens_on_one_Si": 19, "O_O_bonds": 0}, "HSE06_on_that_structure": {"vacuum_step_hafnia_less_silica_eV": -1.053, "slab_gap_eV": 2.943}, "structure_from_the_learned_potentials": {"cell_angstrom": [10.5, 10.5, 29.0], "elements": "O Si Si Si O O O Si O O O O O O O Si O O Si Si O O Si O O Si O O Si O Si O Si O Si O O O Si O O O O O Si Si O O O Si O O O O Si O O Si O O O O O Si O Si O Si Si Si O O O O Hf O O O Hf Hf O Hf O Hf Hf O O Hf O O O O Hf O O O O Hf Hf O O O Hf O O Hf O O O O Hf O Hf Hf O O Hf Hf Hf O O O O O O O O O Hf O O Hf Hf Hf Hf O O O O Hf O O O O O O Sn Sn O O O Sn Sn Ce O Ce O O O Ce O O O O O Ce O O", "tags": "000101011001010100111011011100010111100000010000100101010111101011000101121212111112222212121112122222221121222112121211212212111121221211222111111111111111111111111111", "positions_angstrom": [[7.743, 0.365, 5.348], [9.655, 6.299, 7.967], [7.18, 1.645, 6.223], [8.719, 7.125, 10.858], [1.966, 5.513, 5.55], [2.754, 3.896, 9.479], [10.245, 7.582, 7.182], [2.28, 9.311, 10.153], [1.446, 0.132, 10.672], [6.762, 8.245, 5.154], [7.498, 1.3, 7.801], [9.48, 0.702, 10.149], [8.402, 5.485, 7.316], [7.209, 4.898, 13.662], [0.429, 5.288, 7.888], [4.179, 1.296, 14.431], [3.124, 0.401, 6.574], [3.268, 7.054, 7.312], [0.975, 6.755, 11.701], [1.731, 3.804, 10.698], [8.802, 8.729, 10.975], [9.973, 4.476, 5.597], [5.597, 6.246, 10.988], [5.088, 7.43, 11.987], [5.882, 6.712, 7.141], [4.521, 6.102, 16.655], [7.225, 6.529, 10.937], [7.07, 10.234, 9.963], [1.796, 0.036, 7.444], [5.55, 1.588, 6.024], [4.544, 6.226, 7.899], [1.533, 7.957, 10.73], [3.195, 3.532, 7.991], [9.282, 6.713, 9.425], [2.261, 3.265, 13.549], [0.841, 0.654, 20.292], [5.514, 5.259, 15.629], [1.057, 1.199, 8.339], [6.973, 10.341, 8.35], [4.412, 6.795, 5.014], [4.245, 4.676, 7.517], [9.366, 8.758, 5.162], [4.045, 2.17, 8.1], [5.219, 4.832, 11.674], [7.913, 9.271, 5.743], [8.308, 4.665, 5.919], [7.144, 5.593, 5.115], [2.264, 9.379, 8.49], [2.47, 3.116, 11.966], [2.872, 6.86, 5.735], [5.365, 10.351, 7.992], [4.897, 6.375, 9.499], [7.734, 9.245, 7.391], [3.796, 9.474, 10.691], [6.051, 6.814, 5.529], [0.537, 2.751, 10.354], [7.751, 3.126, 5.893], [8.43, 10.282, 10.946], [1.31, 5.308, 11.046], [9.846, 6.668, 11.915], [4.376, 0.681, 15.908], [1.903, 3.441, 6.979], [3.27, 6.739, 15.865], [0.908, 4.65, 6.456], [1.596, 6.879, 13.19], [9.462, 7.451, 16.435], [0.64, 10.018, 6.473], [0.274, 8.526, 5.982], [4.538, 0.976, 7.142], [0.516, 1.201, 9.885], [1.712, 7.989, 5.344], [10.289, 9.892, 13.784], [2.671, 1.889, 14.281], [2.211, 5.807, 22.164], [9.956, 2.303, 19.872], [10.184, 2.312, 21.958], [8.268, 4.145, 16.66], [2.212, 9.307, 22.167], [4.691, 2.276, 19.856], [4.88, 5.708, 19.816], [6.09, 2.279, 18.318], [10.103, 5.924, 19.813], [7.188, 0.125, 16.315], [3.677, 9.306, 23.565], [6.342, 0.563, 22.463], [7.457, 2.314, 22.166], [4.929, 5.812, 21.981], [6.342, 7.561, 22.463], [0.853, 4.034, 20.301], [4.972, 0.56, 23.938], [1.287, 5.886, 18.581], [7.788, 4.063, 23.982], [9.817, 9.309, 19.919], [6.108, 3.952, 20.322], [8.772, 0.605, 20.145], [7.454, 9.312, 22.168], [1.26, 0.666, 16.49], [3.677, 2.306, 23.565], [8.934, 2.311, 23.546], [10.226, 7.561, 23.912], [7.786, 0.564, 23.98], [10.183, 5.81, 21.958], [3.676, 5.806, 23.563], [4.929, 9.312, 21.982], [0.717, 9.418, 18.467], [2.074, 0.604, 18.575], [2.529, 7.556, 23.981], [8.454, 9.313, 18.428], [2.529, 4.056, 23.981], [4.973, 7.558, 23.938], [1.098, 0.556, 22.446], [6.621, 9.142, 14.172], [1.934, 7.798, 18.513], [1.097, 4.056, 22.443], [3.534, 0.493, 20.084], [2.529, 0.556, 23.986], [8.34, 10.299, 14.457], [8.934, 5.81, 23.545], [2.166, 4.004, 18.602], [3.595, 4.109, 20.117], [10.228, 4.058, 23.914], [8.937, 4.207, 19.692], [10.225, 0.561, 23.913], [4.973, 4.06, 23.939], [6.019, 7.578, 20.262], [4.93, 2.313, 21.982], [6.075, 0.563, 20.285], [5.274, 2.404, 13.961], [4.605, 9.265, 19.818], [3.536, 7.422, 19.754], [2.212, 2.305, 22.167], [7.324, 7.602, 18.593], [1.097, 7.557, 22.443], [8.933, 9.31, 23.546], [7.364, 0.544, 18.57], [7.456, 5.812, 22.166], [0.82, 7.673, 20.297], [9.616, 6.267, 15.274], [7.787, 7.561, 23.98], [6.342, 4.062, 22.464], [10.182, 9.311, 21.958], [7.869, 0.196, 12.399], [8.712, 2.108, 18.151], [3.3, 4.473, 14.025], [3.244, 9.398, 18.116], [3.964, 5.208, 17.911], [7.634, 5.544, 15.434], [5.295, 4.355, 13.61], [0.854, 7.778, 16.396], [0.819, 3.763, 14.08], [6.623, 5.644, 18.558], [7.392, 3.8, 18.476], [0.689, 9.623, 15.486], [5.428, 9.473, 12.059], [4.271, 10.471, 13.469], [5.504, 9.38, 16.061], [5.996, 9.43, 18.348], [9.115, 1.574, 15.026], [9.433, 6.842, 17.971], [10.291, 2.676, 16.199], [3.286, 2.275, 18.33], [8.72, 7.472, 20.198], [0.783, 2.37, 18.35], [9.304, 9.029, 15.928], [1.373, 4.205, 16.618], [1.489, 5.799, 15.018], [5.297, 7.372, 17.273], [7.678, 7.318, 16.412]]}, "structure_after_r2SCAN": {"cell_angstrom": [10.5, 10.5, 29.0], "elements": "O Si Si Si O O O Si O O O O O O O Si O O Si Si O O Si O O Si O O Si O Si O Si O Si O O O Si O O O O O Si Si O O O Si O O O O Si O O Si O O O O O Si O Si O Si Si Si O O O O Hf O O O Hf Hf O Hf O Hf Hf O O Hf O O O O Hf O O O O Hf Hf O O O Hf O O Hf O O O O Hf O Hf Hf O O Hf Hf Hf O O O O O O O O O Hf O O Hf Hf Hf Hf O O O O Hf O O O O O O Sn Sn O O O Sn Sn Ce O Ce O O O Ce O O O O O Ce O O", "tags": "000101011001010100111011011100010111100000010000100101010111101011000101121212111112222212121112122222221121222112121211212212111121221211222111111111111111111111111111", "positions_angstrom": [[7.743, 0.365, 5.348], [9.655, 6.299, 7.967], [7.18, 1.645, 6.223], [8.669, 7.101, 10.841], [1.966, 5.513, 5.55], [2.715, 3.906, 9.457], [10.245, 7.582, 7.182], [2.264, 9.312, 10.145], [1.472, 0.151, 10.671], [6.762, 8.245, 5.154], [7.498, 1.3, 7.801], [9.502, 0.583, 10.119], [8.402, 5.485, 7.316], [7.242, 4.839, 13.497], [0.429, 5.288, 7.888], [4.125, 1.394, 14.437], [3.124, 0.401, 6.574], [3.268, 7.054, 7.312], [0.945, 6.773, 11.632], [1.678, 3.809, 10.658], [8.541, 8.69, 11.104], [9.973, 4.476, 5.597], [5.61, 6.244, 10.937], [5.246, 7.469, 11.947], [5.882, 6.712, 7.141], [4.61, 6.268, 16.49], [7.244, 6.355, 10.832], [7.038, 10.254, 9.95], [1.796, 0.036, 7.444], [5.55, 1.588, 6.024], [4.544, 6.226, 7.899], [1.465, 7.965, 10.638], [3.195, 3.532, 7.991], [9.299, 6.82, 9.403], [2.252, 3.352, 13.471], [1.027, 0.782, 20.012], [5.541, 5.487, 15.365], [1.057, 1.199, 8.339], [6.973, 10.341, 8.35], [4.412, 6.795, 5.014], [4.245, 4.676, 7.517], [9.366, 8.758, 5.162], [4.045, 2.17, 8.1], [5.121, 4.859, 11.61], [7.913, 9.271, 5.743], [8.308, 4.665, 5.919], [7.144, 5.593, 5.115], [2.264, 9.379, 8.49], [2.464, 3.133, 11.901], [2.872, 6.86, 5.735], [5.365, 10.351, 7.992], [4.871, 6.416, 9.485], [7.734, 9.245, 7.391], [3.759, 9.44, 10.751], [6.051, 6.814, 5.529], [0.489, 2.735, 10.343], [7.751, 3.126, 5.893], [8.38, 10.28, 10.938], [1.242, 5.308, 11.001], [9.825, 6.696, 11.889], [4.378, 0.951, 15.964], [1.903, 3.441, 6.979], [3.275, 6.976, 15.905], [0.908, 4.65, 6.456], [1.642, 6.958, 13.078], [9.543, 7.556, 16.179], [0.64, 10.018, 6.473], [0.274, 8.526, 5.982], [4.538, 0.976, 7.142], [0.508, 1.181, 9.878], [1.712, 7.989, 5.344], [10.241, 9.977, 13.487], [2.622, 1.975, 14.225], [2.387, 5.924, 21.902], [10.131, 2.403, 19.62], [10.36, 2.429, 21.696], [8.339, 4.219, 16.405], [2.388, 9.424, 21.905], [4.846, 2.384, 19.612], [5.043, 5.816, 19.578], [6.233, 2.395, 18.074], [10.26, 6.054, 19.553], [7.178, 0.243, 16.089], [3.854, 9.423, 23.302], [6.518, 0.68, 22.201], [7.633, 2.431, 21.903], [5.105, 5.929, 21.718], [6.518, 7.678, 22.201], [1.023, 4.15, 20.041], [5.148, 0.677, 23.675], [1.413, 5.992, 18.263], [7.964, 4.18, 23.719], [9.988, 9.399, 19.656], [6.284, 4.06, 20.061], [8.953, 0.709, 19.894], [7.63, 9.43, 21.906], [1.304, 0.728, 16.243], [3.853, 2.423, 23.303], [9.11, 2.428, 23.283], [10.403, 7.679, 23.65], [7.962, 0.681, 23.718], [10.359, 5.928, 21.696], [3.852, 5.923, 23.3], [5.105, 9.429, 21.719], [0.907, 9.501, 18.221], [2.24, 0.707, 18.287], [2.705, 7.673, 23.719], [8.605, 9.43, 18.173], [2.706, 4.173, 23.718], [5.149, 7.675, 23.676], [1.274, 0.674, 22.184], [6.579, 9.201, 14.023], [2.11, 7.884, 18.182], [1.274, 4.173, 22.181], [3.702, 0.574, 19.792], [2.705, 0.673, 23.724], [8.299, 10.384, 14.324], [9.11, 5.927, 23.283], [2.324, 4.116, 18.384], [3.76, 4.227, 19.896], [10.404, 4.175, 23.651], [9.116, 4.323, 19.41], [10.401, 0.678, 23.651], [5.149, 4.177, 23.677], [6.174, 7.689, 20.014], [5.106, 2.43, 21.72], [6.246, 0.698, 20.043], [5.219, 2.432, 13.817], [4.748, 9.343, 19.583], [3.686, 7.522, 19.467], [2.388, 2.422, 21.905], [7.463, 7.718, 18.338], [1.273, 7.674, 22.181], [9.109, 9.428, 23.283], [7.513, 0.658, 18.357], [7.632, 5.929, 21.904], [0.995, 7.763, 20.018], [9.692, 6.339, 15.037], [7.964, 7.678, 23.718], [6.518, 4.179, 22.202], [10.359, 9.428, 21.696], [7.806, 0.345, 12.325], [8.855, 2.222, 17.91], [3.304, 4.542, 13.944], [3.433, 9.492, 17.792], [4.13, 5.278, 17.692], [7.716, 5.629, 15.195], [5.302, 4.389, 13.515], [0.869, 7.914, 16.1], [0.796, 3.862, 13.938], [6.78, 5.754, 18.312], [7.538, 3.911, 18.252], [0.697, 9.753, 15.154], [5.41, 9.531, 12.102], [4.219, 10.444, 13.669], [5.394, 9.558, 15.958], [6.14, 9.554, 18.138], [9.219, 1.595, 14.887], [9.55, 6.952, 17.714], [10.386, 2.77, 15.994], [3.424, 2.402, 18.122], [8.878, 7.589, 19.945], [0.932, 2.476, 18.076], [9.332, 9.136, 15.685], [1.557, 4.274, 16.384], [1.538, 5.906, 14.92], [5.437, 7.499, 17.112], [7.774, 7.389, 16.163]]}, "run_times": ["melt and quench of 2 cells with the learned potential PET-MAD, 64 runs (168 atoms): 2,200 to 5,643 s each on 4 vCPUs (AMD EPYC, Intel Xeon).", "r²SCAN relaxation, 127 runs (168 atoms): 482 to 7,716 s each on 16 vCPUs (AMD EPYC, Intel Xeon).", "HSE06 single point, 4 runs (168 atoms): 494 to 1,278 s each on 16 vCPUs (AMD EPYC, Intel Xeon)."]}